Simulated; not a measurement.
{"formula": "C20H14ClNO4", "space_group": "P-1", "property": "relaxed structure and formation energy", "method": {"name": "r²SCAN+rVV10", "program": "dft", "known_error": "On molecular and organic crystals with hydrogen in our tests, none with a Hubbard U, it put 14 formation energies 0.1 eV per atom below their measured enthalpies, and made volumes 5% too small, on average. Its competing phases and elements may have used any of our builds. Put on one zero, their energies agreed within 0.13 meV per atom in nine of ten, but about one magnetic run in fifty ended in another state."}, "notes": ["The hull is built from a list of measured and predicted phases of these elements, in the same method. Most of those were relaxed by a learned potential and then loosely by DFT, which in a few left the potential's cell as it was.", "The formation energy leaves out zero-point energy, which matters with so much hydrogen.", "The cohesive energy is relative to free atoms, and not to free molecules.", "An organic compound can lie far above the hull and still keep, since its bonds change only over high barriers.", "The groups are judged by their atoms' distances, and leave out bonds to metals.", "A label such as C1 counts that element's sites, in the structure's order.", "The formation energy is relative to graphite, H₂ molecules, O₂ molecules, N₂ molecules and Cl₂ molecules.", "Our list of phases has no other structure of this formula, so none was compared.", "In a crystal of molecules, the gap in r²SCAN+rVV10 was typically 35 to 45% narrower than by G₀W₀ in our tests."], "structure": {"cell": {"a": 7.792, "b": 8.287, "c": 13.575, "alpha": 84.64, "beta": 84.34, "gamma": 65.01}, "sites": [["C", "2i", 0.0154, 0.4534, 0.2307], ["C", "2i", 0.0269, 0.8356, 0.4144], ["C", "2i", 0.0278, 0.2962, 0.0549], ["C", "2i", 0.0519, 0.2123, 0.9638], ["C", "2i", 0.0668, 0.9633, 0.2415], ["C", "2i", 0.0687, 0.833, 0.0842], ["C", "2i", 0.0837, 0.6984, 0.4879], ["C", "2i", 0.129, 0.8176, 0.3227], ["C", "2i", 0.139, 0.6396, 0.8832], ["C", "2i", 0.1453, 0.5616, 0.7963], ["C", "2i", 0.182, 0.391, 0.1705], ["C", "2i", 0.1866, 0.3142, 0.0832], ["C", "2i", 0.2087, 0.0735, 0.8242], ["C", "2i", 0.2271, 0.1545, 0.9063], ["C", "2i", 0.2421, 0.5419, 0.4679], ["C", "2i", 0.2911, 0.6611, 0.306], ["C", "2i", 0.3481, 0.5215, 0.3777], ["C", "2i", 0.3422, 0.9786, 0.7437], ["C", "2i", 0.3866, 0.1758, 0.9385], ["C", "2i", 0.3973, 0.0478, 0.365], ["H", "2i", 0.0053, 0.7114, 0.5594], ["H", "2i", -0.0098, 0.4839, 0.7017], ["H", "2i", 0.031, 0.91, 0.7296], ["H", "2i", 0.0982, 0.0422, 0.5715], ["H", "2i", 0.1893, 0.9773, 0.2025], ["H", "2i", 0.214, 0.8143, 0.0668], ["H", "2i", 0.2633, 0.653, 0.9039], ["H", "2i", 0.2746, 0.5125, 0.7487], ["H", "2i", 0.3086, 0.4014, 0.1895], ["H", "2i", 0.2973, 0.1767, 0.3352], ["H", "2i", 0.3255, 0.9632, 0.3919], ["H", "2i", 0.3743, 0.6497, 0.2358], ["H", "2i", 0.4728, 0.3991, 0.3645], ["H", "2i", 0.4699, 0.0687, 0.4238], ["O", "2i", 0.3543, 0.2594, 0.0259], ["O", "2i", 0.3379, 0.8518, 0.7068], ["O", "2i", 0.4679, 0.0462, 0.713], ["O", "2i", 0.4547, 0.8705, 0.1012], ["N", "2i", 0.028, 0.0814, 0.8336], ["Cl", "2i", 0.3115, 0.367, 0.5579]], "relaxed_in": "r²SCAN+rVV10", "before_relaxation": {"source": "a measured one from the Crystallography Open Database", "space_group": "P-1", "cell": {"a": 7.955, "b": 8.527, "c": 14.076, "alpha": 85.28, "beta": 82.28, "gamma": 63.55}, "sites": [["C", "2i", 0.0041, 0.451, 0.2268], ["C", "2i", 0.0137, 0.8467, 0.4], ["C", "2i", 0.0215, 0.3, 0.0562], ["C", "2i", 0.0492, 0.2161, 0.9665], ["C", "2i", 0.0506, 0.9619, 0.2322], ["C", "2i", 0.0648, 0.8289, 0.0788], ["C", "2i", 0.0717, 0.7185, 0.471], ["C", "2i", 0.1133, 0.8248, 0.3104], ["C", "2i", 0.1444, 0.6353, 0.8814], ["C", "2i", 0.1527, 0.5595, 0.7975], ["C", "2i", 0.1697, 0.3887, 0.1666], ["C", "2i", 0.177, 0.3151, 0.0817], ["C", "2i", 0.2131, 0.0799, 0.8296], ["C", "2i", 0.2245, 0.1589, 0.9089], ["C", "2i", 0.2322, 0.567, 0.4512], ["C", "2i", 0.277, 0.6707, 0.2939], ["C", "2i", 0.3351, 0.541, 0.3638], ["C", "2i", 0.3512, 0.9868, 0.7494], ["C", "2i", 0.3821, 0.1781, 0.9381], ["C", "2i", 0.3991, 0.0222, 0.3624], ["H", "2i", 0.0015, 0.7351, 0.5326], ["H", "2i", 0.0024, 0.4983, 0.7144], ["H", "2i", 0.0429, 0.9255, 0.7395], ["H", "2i", 0.0975, 0.0476, 0.5868], ["H", "2i", 0.1605, 0.9789, 0.2007], ["H", "2i", 0.1919, 0.805, 0.0569], ["H", "2i", 0.2527, 0.6438, 0.8969], ["H", "2i", 0.2672, 0.5139, 0.7559], ["H", "2i", 0.2776, 0.3962, 0.1833], ["H", "2i", 0.3006, 0.1278, 0.3358], ["H", "2i", 0.344, 0.9448, 0.3916], ["H", "2i", 0.3504, 0.6543, 0.2332], ["H", "2i", 0.4457, 0.4347, 0.3511], ["H", "2i", 0.4536, 0.0552, 0.4113], ["O", "2i", 0.347, 0.2591, 0.0238], ["O", "2i", 0.3671, 0.8541, 0.7181], ["O", "2i", 0.455, 0.0679, 0.7132], ["O", "2i", 0.4611, 0.8684, 0.1026], ["N", "2i", 0.0344, 0.0871, 0.84], ["Cl", "2i", 0.3059, 0.403, 0.5399]]}}, "values": {"formation_energy_eV_per_atom": -0.187, "energy_above_hull_meV_per_atom": 255, "cohesive_energy_eV_per_atom": 5.3, "band_gap_eV": 2.7, "gap_is_direct": false, "least_direct_gap_eV": 2.75, "density_g_per_cm3": 1.55, "volume_Å3_per_atom": 9.87, "magnetic_order": "none", "covalent_groups_of_non_metals_per_formula_unit": {"C20H14ClNO4": 1}, "dimensions_of_bonding": 0, "is_polar": false, "nearest_neighbours_Å": {"C–H": 1.08, "C–O": 1.21, "C–N": 1.36, "C–C": 1.38, "C–Cl": 1.74}, "neighbours": {"C1, C2, C7, C9, C10, C11, C16 and C17": "1 H at 1.08 to 1.09 Å and 2 C at 1.38 to 1.40 Å (C–C–C 119 to 121°)", "C3, C4, C8 and C14": "3 C at 1.38 to 1.51 Å", "C5": "2 H at 1.09 Å (110° apart), 1 N at 1.47 Å and 1 C at 1.51 Å (N–C–C 111°)", "C6": "1 H at 1.08 Å, 1 N at 1.36 Å and 1 C at 1.38 Å (N–C–C 108°)", "C12": "1 O at 1.37 Å and 2 C at 1.39 and 1.40 Å", "C13": "1 N at 1.38 Å and 2 C at 1.40 and 1.46 Å", "C15": "2 C at 1.39 Å (122° apart) and 1 Cl at 1.74 Å", "C18": "2 O at 1.22 and 1.34 Å and 1 C at 1.46 Å", "C19": "2 O at 1.21 and 1.38 Å and 1 C at 1.44 Å", "C20": "3 H at 1.09 Å and 1 O at 1.44 Å", "H1, H2, H3, H4, H5, H6, H7, H8, H9, H10, H11, H12, H13 and H14": "1 C at 1.08 to 1.09 Å", "O1 and O3": "2 C at 1.34 to 1.44 Å (114 to 124° apart)", "O2 and O4": "1 C at 1.21 to 1.22 Å", "N": "3 C (1 at 1.36, 1 at 1.38 and 1 at 1.47 Å)", "Cl": "1 C at 1.74 Å"}, "lowest_mixture_of_other_formulas": [{"formula": "C", "share_of_atoms": 0.487}, {"formula": "H2O", "space_group": "R-3", "share_of_atoms": 0.3, "formation_energy_eV_per_atom": -1.067, "structure_is_from": "the Materials Project"}, {"formula": "NH4Cl", "space_group": "P-43m", "share_of_atoms": 0.15, "formation_energy_eV_per_atom": -0.706, "structure_is_from": "the Materials Project"}, {"formula": "CH4", "space_group": "I-43m", "share_of_atoms": 0.062, "formation_energy_eV_per_atom": -0.258, "structure_is_from": "the Materials Project"}], "energy_above_that_mixture_meV_per_atom": 255}, "measured": ["Measured at 296 K: a = 7.955 Å, b = 8.527 Å, c = 14.076 Å, α = 85.28°, β = 82.28° and γ = 63.55° (Wang et al., RSC Adv., 2015; COD 7223593). The relaxed volume is 6.8% smaller. In the measured cell, the relaxed fractional coordinates put the farthest atom 0.41 Å from its measured place."], "notes_on_the_results": {"notes": ["DFT reaches this structure both by itself and after a learned potential has taken the relaxation's first steps. No distortion of lower symmetry was looked for, except any that an order of spins or orbitals brings, so the crystal may be unstable against one.", "Its volume ends 7% smaller than in the measured structure from which it began. The calculation leaves out thermal and zero-point expansion.", "The strongest bonds, judged by their lengths, form separate C₂₀H₁₄O₄NCl groups, and the shortest contact between those is H–O at 2.21 Å. Between atoms other than H it is O–O at 3.07 Å.", "No moments survive from a start with parallel spins.", "The band gap is indirect, from the zone-boundary point k = (0.5, 0, 0.5) to the zone-boundary point k = (0.5, 0.5, 0.5). The least direct gap lies at the zone-boundary point k = (0.5, 0, 0.5). Here k is in the reciprocal axes of the conventional cell."]}, "run_times": {"relaxation_and_ground_state": ["The learned potential PET-MAD, first guess at the structure, which DFT may not use (80 atoms): 2.7 min on 4 vCPUs (AMD EPYC).", "r²SCAN+rVV10 single point, 2 runs (80 atoms, spin-polarised): 12 s (12 k-points) and 20 s (18 k-points) on 16 vCPUs (AMD EPYC).", "r²SCAN+rVV10 relaxation, 5 runs (80 atoms): from 19 s (18 k-points, 2 steps) to 48 s (12 k-points, 12 steps) on 16 vCPUs, summing to 2.7 min.", "r²SCAN+rVV10 single point with band energies, 2 runs (80 atoms, 18 k-points): 27 s (bands at 66 k-points) and 28 s (bands at 45 k-points) on 16 vCPUs.", "Together these used 77 vCPU-minutes."]}}